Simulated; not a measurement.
{"title": "The residual resistivity of TaN (WC type) with H on sites of N, 11.8 for each 100 of all its sites, which is 24% of its N sites", "composition, at.%": {"Ta": 50.0, "N": 38.2, "H": 11.8}, "the perfect crystal": "TaN (WC type), P-6m2 (187)", "series": ["The residual resistivity of TaN (WC type) with H on sites of N", "The residual resistivity of TaN (WC type) with defects, about 12 for each 100 of all the crystal's sites", "The residual resistivity of nitrides with H on sites of N, about 12 for each 100 of all the crystal's sites"], "method": "The Kubo–Greenwood formula, summed by our own script on the levels and velocities of plane-wave PAW DFT in VASP 6.6.1, in r²SCAN, PBEsol and LDA, all on structures that PBEsol relaxed at 520 eV on 2×2×2 k-points. Each method has one self-consistent run on each cell, on 8 other inequivalent k-points, at 400 eV, with a Gaussian smearing of 0.1 eV and the PBE PAW datasets H, N and Ta. The runs have no spin, and no moments were tried. A periodic cell conducts perfectly by itself, so each one's conductivity, as a mean over directions, was summed with an added scattering rate η of 0.1 to 0.5 eV (a Lorentzian's half width), and fitted to 1/(ρ + aη) + cη. The result is the cells' mean ρ, and the extrapolation is our own. The atoms are at rest, so it leaves out phonons, as well as grain boundaries, surfaces, spin–orbit coupling and localisation beyond the cell.", "structures found by": "Three supercells of different shapes each had 102 Ta and 102 N sites. In each, 24 random N atoms were replaced by H. Each cell was shaken and relaxed on the learned potential PET-MAD, and PBEsol then relaxed its atoms and its cell. The disorder is frozen in, and wasn't annealed. We didn't calculate whether the crystal would hold so much, or would hold it in this form, so a real film may instead have other defects, clusters or a second phase.", "our tests": "We compared about 680 of our results with about 3 defects for each 100 sites, in PBEsol, with the dilute limit by another method and program, which they needn't match exactly. In hosts with ample carriers, about 530 defects with no spin gave a median of 0.99 times that limit, with four fifths between 0.78 and 1.22 times, and all between 0.3 and 2.5. Another 70 weak scatterers, whose limit is under 5 µΩ·cm, gave 0.8 to 2.3 times, and 34 that were run with spin 0.2 to 1.9. In semimetals and other hosts with few carriers, 46 gave 0.1 to 3.3 times. That leaves out the cases that we call unresolved and ten whose guests lay in another place, and no larger amount was compared. The functionals share these errors, so their spread is no bound on them.", "lab check": "This method narrowly passed its lab check on crystals. r²SCAN (or PBEsol, for three with moments) was off by a factor of 1.32 on average, where our limit for passing is 1.35, against the measured residual resistivities of 21 crystals with 2 to 26% of vacancies or solutes. It gave 0.6 to 1.3 times the measured value, but 3.5 times for one nitride whose perfect crystal is unstable. It put in the right order all ten pairs that differ only in amount, and whose measured values differ by over 20%. None had interstitials or exchanged atoms, and none was of NiAl, TiN, Ru, Mo, Rh or Ir.", "doubts": ["Some of these results are doubtful; see the notes after them."], "results": {"r²SCAN": {"the residual resistivity, in µΩ·cm": 432, "the same from each cell alone, µΩ·cm": [417, 416, 462], "the same from η of 0.2 to 0.6 eV, µΩ·cm": 426, "the same for the perfect crystal, which should give zero, µΩ·cm": 268.8, "states at the Fermi level, per eV and atom": 0.25}, "PBEsol": {"the residual resistivity, in µΩ·cm": 389, "the same from each cell alone, µΩ·cm": [375, 374, 418], "the same from η of 0.2 to 0.6 eV, µΩ·cm": 382, "the same for the perfect crystal, which should give zero, µΩ·cm": 179.2, "states at the Fermi level, per eV and atom": 0.28, "the perfect crystal's states there": 0.033}, "LDA": {"the residual resistivity, in µΩ·cm": 384, "the same from each cell alone, µΩ·cm": [369, 369, 412], "the same from η of 0.2 to 0.6 eV, µΩ·cm": 377, "the same for the perfect crystal, which should give zero, µΩ·cm": 178.3, "states at the Fermi level, per eV and atom": 0.28, "the perfect crystal's states there": 0.033}}, "the methods' range, as % of their mean": 12, "the resistivity over the number of defects for each 100 of all the sites, µΩ·cm": {"r²SCAN": 37, "PBEsol": 33, "LDA": 33}, "each element's rough share of the states at the Fermi level within the atoms' spheres, in r²SCAN, %": {"Ta": 94, "N": 6, "H": 0}, "the relaxed cells, in PBEsol": {"density, g/cm³": 14.9, "the perfect crystal's density, g/cm³": 15.2, "swelling over the perfect crystal with as many sites, % by volume (unsure by 0.5 points or more)": 0.5, "the largest principal strain of any cell against the perfect crystal, at equal volumes, % (unsure by up to 2 points)": 1.9, "rms move of the atoms from their sites, Å": 0.34, "shortest and typical distance from an atom of the first element to the nearest of the second, Å": {"H–H": [1.84, 2.34], "H–N": [2.14, 2.63], "H–Ta": [1.86, 1.99], "N–N": [2.65, 2.86], "N–Ta": [2.0, 2.19], "Ta–Ta": [2.43, 2.85]}}, "the first cell": {"vectors, Å": [[8.823, 0.016, -8.67], [5.841, 10.189, 5.72], [7.227, -7.589, 8.558]], "atoms, Å": [["H", 4.32, 0.83, 1.42], ["H", 9.99, -4.32, 7.09], ["H", 8.67, -1.47, 4.28], ["H", 4.6, 6.03, 4.15], ["H", 10.09, 0.68, 9.99], ["H", 10.15, 4.09, 1.16], ["H", 9.88, 3.74, -4.37], ["H", 14.53, -1.56, -1.61], ["H", 15.65, -0.33, 4.03], ["H", 12.9, 0.34, 1.36], ["H", 12.99, 0.72, 9.95], ["H", 11.71, 3.04, -4.41], ["H", 11.83, 2.54, 1.34], ["H", 9.86, 6.13, -1.7], ["H", 10.05, 6.27, 1.24], ["H", 10.3, 5.64, 4.54], ["H", 16.52, 1.4, 4.17], ["H", 16.03, 0.57, 6.9], ["H", 8.98, 8.26, 0.96], ["H", 14.15, 1.88, 1.58], ["H", 13.07, 5.81, 4.62], ["H", 7.54, -4.05, 1.24], ["H", 5.97, -1.38, 1.44], ["H", 11.37, -6.7, 4.42], ["N", 1.45, 0.82, 1.42], ["N", 7.23, -4.19, 7.15], ["N", 5.78, -1.65, 4.24], ["N", 4.35, 0.85, -1.44], ["N", 4.33, 0.91, 4.28], ["N", 10.15, -4.19, 4.22], ["N", 2.94, 3.43, 1.44], ["N", 8.73, -1.67, 1.34], ["N", 8.72, -1.67, 7.12], ["N", 7.3, 0.87, -4.38], ["N", 7.28, 0.83, -1.51], ["N", 7.29, 0.89, 1.38], ["N", 7.3, 0.92, 4.25], ["N", 7.28, 0.9, 7.1], ["N", 5.89, 3.42, 1.41], ["N", 5.85, 3.45, 4.27], ["N", 13.11, -4.18, 1.37], ["N", 13.06, -4.18, 4.21], ["N", 5.83, 3.38, -1.45], ["N", 11.68, -1.67, -1.52], ["N", 11.62, -1.67, 1.36], ["N", 11.62, -1.66, 4.21], ["N", 11.63, -1.69, 7.11], ["N", 11.63, -1.66, 9.98], ["N", 10.24, 0.88, -4.37], ["N", 10.22, 0.82, -1.51], ["N", 10.18, 0.87, 1.36], ["N", 10.17, 0.92, 4.25], ["N", 10.2, 0.88, 7.13], ["N", 8.71, 3.34, -1.5], ["N", 8.77, 3.47, 4.27], ["N", 8.73, 3.41, 7.15], ["N", 7.35, 5.94, 1.36], ["N", 7.27, 5.96, 4.26], ["N", 7.24, 5.95, 7.13], ["N", 16.05, -4.16, 1.36], ["N", 14.61, -1.65, 1.32], ["N", 14.52, -1.74, 7.04], ["N", 13.17, 0.88, -1.55], ["N", 13.08, 0.89, 4.21], ["N", 13.15, 0.86, 7.09], ["N", 5.79, 8.52, 4.29], ["N", 11.72, 3.38, -1.43], ["N", 11.66, 3.45, 4.39], ["N", 11.66, 3.35, 7.22], ["N", 11.61, 3.44, 10.03], ["N", 10.12, 5.96, 7.16], ["N", 10.13, 5.99, 10.01], ["N", 8.69, 8.51, 4.22], ["N", 2.88, -1.73, 1.38], ["N", 17.56, -1.64, 1.34], ["N", 17.51, -1.66, 4.2], ["N", 16.12, 0.88, 1.31], ["N", 14.63, 3.44, -1.53], ["N", 14.63, 3.42, 4.27], ["N", 14.6, 3.42, 7.17], ["N", 14.49, 3.49, 10.02], ["N", 8.62, -6.69, 7.17], ["N", 13.18, 5.96, -1.44], ["N", 13.19, 6.06, 1.44], ["N", 7.19, -4.2, 4.23], ["N", 11.73, 8.55, 1.28], ["N", 5.78, -1.64, -1.58], ["N", 18.97, 0.98, 4.18], ["N", 11.77, 8.55, -1.56], ["N", 17.53, 3.44, 1.34], ["N", 17.5, 3.51, 4.22], ["N", 17.49, 3.48, 7.1], ["N", 16.08, 6.0, 1.33], ["N", 16.07, 6.0, 4.2], ["N", 10.19, -4.2, 1.37], ["N", 14.63, 8.51, -1.53], ["N", 8.79, -1.65, -4.4], ["N", 8.77, -1.64, -1.55], ["N", 20.41, 3.52, 4.22], ["N", 14.58, -6.7, 1.33], ["N", 13.13, -4.16, -1.5], ["N", 11.69, -1.66, -4.4], ["Ta", 16.02, -7.57, -0.09], ["Ta", 5.76, -5.0, 5.72], ["Ta", 4.32, -2.54, 2.82], ["Ta", 10.03, -7.52, 5.75], ["Ta", 2.9, -0.04, -0.02], ["Ta", 2.89, 0.0, 2.85], ["Ta", 8.69, -5.05, 2.81], ["Ta", 8.64, -5.02, 5.68], ["Ta", 8.68, -5.05, 8.58], ["Ta", 7.25, -2.51, -0.16], ["Ta", 7.23, -2.52, 2.74], ["Ta", 7.26, -2.5, 5.66], ["Ta", 18.97, 2.6, 8.44], ["Ta", 5.78, 0.05, -2.96], ["Ta", 5.83, -0.04, -0.06], ["Ta", 5.82, 0.08, 2.83], ["Ta", 5.81, 0.08, 5.66], ["Ta", 4.39, 2.53, 0.01], ["Ta", 4.39, 2.61, 2.86], ["Ta", 11.78, 5.14, -5.72], ["Ta", 11.67, -5.02, -0.06], ["Ta", 11.64, -5.01, 2.8], ["Ta", 11.57, -5.03, 5.69], ["Ta", 10.23, -2.5, -2.96], ["Ta", 10.17, -2.51, -0.09], ["Ta", 10.17, -2.52, 2.78], ["Ta", 10.14, -2.5, 5.67], ["Ta", 10.18, -2.48, 8.57], ["Ta", 8.8, 0.04, -5.81], ["Ta", 8.77, 0.04, -2.96], ["Ta", 8.74, 0.01, -0.07], ["Ta", 8.72, 0.06, 2.8], ["Ta", 8.72, 0.06, 5.7], ["Ta", 8.73, 0.0, 8.56], ["Ta", 7.23, 2.52, -2.9], ["Ta", 7.28, 2.52, -0.06], ["Ta", 7.33, 2.6, 2.83], ["Ta", 7.27, 2.61, 5.69], ["Ta", 5.86, 5.07, -0.03], ["Ta", 5.9, 5.1, 2.8], ["Ta", 5.74, 5.12, 5.71], ["Ta", 14.59, -4.99, -0.08], ["Ta", 14.56, -4.99, 2.8], ["Ta", 13.15, -2.47, -2.96], ["Ta", 13.1, -2.49, -0.06], ["Ta", 13.14, -2.47, 2.8], ["Ta", 13.03, -2.56, 5.67], ["Ta", 11.71, 0.04, -2.96], ["Ta", 11.67, 0.0, -0.09], ["Ta", 11.6, 0.03, 2.81], ["Ta", 11.63, 0.03, 5.67], ["Ta", 11.69, -0.01, 8.53], ["Ta", 11.56, 0.11, 11.35], ["Ta", 10.3, 2.54, -5.8], ["Ta", 10.22, 2.54, -2.93], ["Ta", 10.22, 2.5, -0.1], ["Ta", 10.25, 2.67, 2.81], ["Ta", 10.2, 2.58, 5.72], ["Ta", 10.22, 2.54, 8.6], ["Ta", 15.93, -2.6, 5.55], ["Ta", 8.78, 5.02, -0.1], ["Ta", 8.87, 5.27, 2.85], ["Ta", 8.7, 5.11, 5.71], ["Ta", 8.69, 5.1, 8.58], ["Ta", 7.21, 7.67, 2.78], ["Ta", 7.25, 7.64, 5.68], ["Ta", 16.1, -2.5, -0.11], ["Ta", 16.08, -2.44, 2.72], ["Ta", 14.65, 0.0, -0.18], ["Ta", 14.46, 0.12, 2.65], ["Ta", 14.48, -0.09, 5.54], ["Ta", 14.69, -0.03, 8.41], ["Ta", 13.14, 2.63, -2.95], ["Ta", 13.24, 2.52, -0.04], ["Ta", 13.07, 2.73, 2.86], ["Ta", 13.15, 2.56, 5.72], ["Ta", 13.14, 2.54, 8.6], ["Ta", 13.03, 2.66, 11.47], ["Ta", 11.45, 5.23, -2.52], ["Ta", 11.79, 4.97, 0.3], ["Ta", 11.83, 5.3, 3.2], ["Ta", 11.72, 5.11, 5.92], ["Ta", 11.56, 5.08, 8.63], ["Ta", 10.33, 7.59, -0.27], ["Ta", 10.14, 7.86, 2.59], ["Ta", 10.16, 7.57, 5.54], ["Ta", 17.53, 0.06, 2.75], ["Ta", 17.48, 0.1, 5.53], ["Ta", 16.12, 2.56, -0.12], ["Ta", 16.05, 2.62, 2.78], ["Ta", 16.06, 2.63, 5.7], ["Ta", 16.07, 2.64, 8.69], ["Ta", 14.62, 5.13, -0.06], ["Ta", 14.6, 5.15, 2.8], ["Ta", 14.62, 5.11, 5.65], ["Ta", 13.16, 7.68, -2.97], ["Ta", 13.18, 7.65, -0.09], ["Ta", 13.12, 7.78, 2.75], ["Ta", 18.97, 2.67, 2.8], ["Ta", 18.95, 2.65, 5.63], ["Ta", 17.51, 5.16, 2.78], ["Ta", 16.09, 7.67, -0.11]]}, "notes_on_the_results": {"doubts": ["The perfect crystal should give zero, but gives 270 µΩ·cm in r²SCAN, 180 µΩ·cm in PBEsol and 180 µΩ·cm in LDA, as the fit can take low transitions between a crystal's own bands for scattering. So the method may not resolve this value, which could be much too high.", "The perfect crystal has few or slow carriers, which so few k-points sample poorly, so with few or weak defects the value may be off severalfold.", "In the relaxation up to 14 of a cell's atoms on sites moved by over 0.6 Å, so many of its defects may have changed their form, and the name says only how they began.", "A relaxation stopped early, with forces of up to 0.20 eV/Å and pressures of up to 0.1 GPa."]}, "run_times": ["relaxations with the learned potential PET-MAD, and not DFT, 4 runs (204 atoms): 33 to 196 s each on 4 vCPUs (AMD EPYC).", "PBEsol relaxation, in VASP, 11 runs (204 atoms): 830 to 4,699 s each on 32 vCPUs (AMD EPYC, Intel Xeon).", "r²SCAN single point with optical matrix elements, in VASP, 6 runs (204 atoms): 890 to 1,929 s each on 32 vCPUs (AMD EPYC, Intel Xeon).", "PBEsol single point with optical matrix elements, in VASP, 6 runs (204 atoms): 705 to 1,326 s each on 32 vCPUs (AMD EPYC, Intel Xeon).", "LDA single point with optical matrix elements, in VASP, 6 runs (204 atoms): 591 to 1,149 s each on 32 vCPUs (AMD EPYC, Intel Xeon)."]}